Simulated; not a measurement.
{"formula": "TiGeO4", "space_group": "P2_1/c", "property": "point defect", "of": {"defect": "Pm on Ti's site"}, "method": {"name": "r²SCAN supercell at one k-point, searched from several starting structures in PBEsol, corrected for its size, and set against HSE06's band edges, with the 4f electrons of Pm held in the core, as many as Pm³⁺ has", "program": "VASP 6.6.1, with our DFT code for the band edges and the permittivity, and pydefect 0.10.1 for the correction", "known_error": "This sort of defect wasn't checked systematically, but donors' levels deeper than 0.1 eV were 0.4 eV from measured ones on average, and anion vacancies' 0.6 eV; any level at which the 4f shell of Pm gains or loses an electron is missing, and so is any charge that needs one, and localised holes were up to 0.8 eV too deep; formation energies were 0.5 eV off for Schottky and Frenkel pairs, nearly all in halides, and a like calculation of neutral oxygen vacancies was 0.8 eV off."}, "notes": ["Charges from +1 to −1 were calculated, in a supercell of 96 atoms whose images lie 10.7 Å apart. There, at one mean-value k-point, away from Γ, VASP relaxed ten defect structures with PBEsol, and then, with r²SCAN, the best at each charge that the defect held. A relaxation stops, often at its first step in the second functional, once it is predicted to gain under 4 meV more in the first or 8 meV in the second, and that gain is counted. One that runs out of steps may have up to 50 meV left. The size correction (after Kumagai and Oba) uses a static permittivity of 33 to 188 by axis.", "The 4f electrons of Pm are held in the core, so any band edge, level or trapping that they would bring is left out.", "O₂ is taken as no richer than at 1000 K and 1 bar, and all else is at 0 K.", "Only the nearest neighbours are listed, so longer bonds may be left out. In such a compound of Ti, HSE06's gap may be too wide as well as too narrow, and the levels' depths err with it. The edges' error also passes into the formation energies of charged states, and of those with a shallow or localised carrier.", "The remaining notes are on the crystal's structure and ground state.", "The gap in r²SCAN is typically 20 to 30% too narrow, by our tests."], "caution": "Some of these results are doubtful; see the notes after them.", "values": {"host_band_gap_eV": 3.22, "stable_charges": [0, -1], "further_charges_may_be_stable": true, "transition_levels": [{"charges": "0/-1", "above_valence_band_eV": 0.53, "below_conduction_band_eV": 2.7, "kind": "hole localised at the defect"}], "formation_energy_with_fermi_level_at_valence_band_top_eV": {"+1": 5.25, "0": 4.31, "-1": 4.84}, "formation_energy_with_fermi_level_in_mid_gap_eV": 3.23, "growth_for_these_energies": {"favours_the_defect": "most", "chemical_potentials_from_elements_at_0_K_eV": {"Pm": -8.3, "Ti": -7.78}, "in_equilibrium_with": ["the phases into which the crystal would decompose, in its place", "O₂ gas at 1000 K and 1 bar", "solid TiO₂ from the Materials Project", "solid Pm₂Ti₄O₁₁ (structure by analogy)"]}, "unpaired_electrons_outside_4f_shells": {"0": 1, "-1": 0}, "capture_of_a_carrier": {"charge_before": 0, "captures": "electron", "zero_phonon_line_eV": 2.7, "relaxation_energy_eV": 1.17, "mean_phonon_energy_meV": 65, "huang_rhys_factor": 18.0, "classical_barrier_to_nonradiative_capture_eV": 0.5, "emission_peak_if_radiative_eV": 1.52, "emission_width_at_300_K_eV": 0.7}}, "structure": {"cell": {"a": 5.373, "b": 4.492, "c": 5.347, "beta": 113.47}, "sites": [["Ti", "2a", 0, 0, 0], ["Ge", "2d", 0.5, 0, 0.5], ["O", "4e", 0.1603, 0.1864, 0.3554], ["O", "4e", 0.3534, 0.7023, 0.6571]], "relaxed_in": "r²SCAN", "starting_structure": "a calculated one from the Alexandria database"}, "ground_state": {"method": "r²SCAN", "program": "our DFT code", "energy_above_hull_meV_per_atom": 46, "magnetic_order": "none"}, "notes_on_the_results": {"notes": ["Aligned by the mean electrostatic potential, HSE06's valence-band top lies 0.76 eV below r²SCAN's, and its conduction-band bottom 0.53 eV above r²SCAN's, whose gap is 1.93 eV with the supercell's settings. Unless it is said below, a deep level stays put while those edges move, so its depth changes by that edge's shift.", "At the level (0/−1) the hole is localised on a pair of O that were 2.50 Å apart. Its energy is taken from the orbital that it empties, in the distorted cell with that orbital filled, since r²SCAN would spread it out, and moves with the valence-band top from r²SCAN to HSE06. It isn't known whether the defect can turn positive, since no starting structure put a second hole into the first one's distortion.", "At a charge of −1, it has 6 O at 2.14 to 2.34 Å, where Ti had 6 O at 1.94 to 1.97 Å, and lies 0.4 Å off the site. At a charge of 0 the defect has the localised hole. It is shared by two O, which close from 2.50 to 2.22 Å and hold 47% and 31% of its orbital.", "These energies put the crystal 46 meV per atom above its competing phases of other formulas, so it is taken as level with them, which narrows the chemical potentials' range or fixes them.", "At a charge of 0 the defect can capture an electron from the conduction-band bottom, which frees 2.70 eV. The atoms then move, by 2.4 amu^½ Å in mass-weighted distance, and give 1.17 eV to phonons, so the emission peaks at 1.52 eV. Of that relaxation, 0.32 eV is the correction for the cell's size, mostly for the ions' polarisation beyond it. The motion and its forces are only those within the cell. By the forces that set off that motion, the phonons' mean energy is 65 meV, and so the Huang–Rhys factor is 18. That makes the band 0.65 eV wide at half its height in the cold, and 0.70 eV at 300 K. The two states' parabolas cross 0.50 eV up, which is the classical barrier to capture without light. Any error in HSE06's gap passes into these energies. Stiff modes rule the phonons' mean energy, so the Huang–Rhys factor is a lower bound. This isn't the light of a transition within Pm's own d or f shells, which wasn't calculated. In our tests in GaN, this method's emission peaks were 0.15 to 0.9 eV too low."]}, "run_times": {"this_property": ["Our DFT code, r²SCAN single point (12 atoms, 72 k-points): 7 s on 4 vCPUs (Intel Xeon).", "Our DFT code, HSE06 single point with band energies (12 atoms, 90 k-points, bands at 1 k-point): 43 s on 16 vCPUs (Intel Xeon).", "Our DFT code, r²SCAN single point with band energies (12 atoms, 160 k-points, bands at 4 k-points): 13 s on 4 vCPUs (Intel Xeon).", "Our DFT code, r²SCAN DFPT Γ-point phonons, permittivity and Born charges with their ground state (12 atoms, 120 k-points, further k-points of its own for the field's response): 38 s on 16 vCPUs (AMD EPYC).", "Our DFT code, r²SCAN DFPT Γ-point phonons with their ground state (12 atoms, 480 k-points): 62 s on 16 vCPUs (AMD EPYC).", "pydefect, finite-size charge corrections, 20 runs: 2 to 4 s each on 4 vCPUs, summing to 49 s.", "Its runs, timed or not, include those on the perfect crystal, and any on an element, but not those behind its hull of competing phases."]}}